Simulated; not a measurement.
{"formula": "VCrGaC", "space_group": "P-3m1", "property": "magnetic ground state among collinear orders", "method": {"name": "r²SCAN", "program": "dft", "known_error": "On metals of V to Ni other than oxides and halides in our tests, it told rightly whether a magnet has a net moment or is an antiferromagnet in 82 of 96, made strong magnets' net moments 14% too large on average, and gave moments to 13 of 22 that have no magnetic order. Its competing phases and elements may have used any of our builds. Put on one zero, their energies agreed within 0.13 meV per atom in nine of ten, but about one magnetic run in fifty ended in another state."}, "notes": ["The moments are spins alone, and a site's is that within a sphere whose radius is about 0.4 of its atom's shortest bond.", "A label such as C2 counts that element's sites, in the structure's order.", "r²SCAN puts the magnetic metals Cr, Fe and Co too low in energy beside many of their compounds, so one that has been made can seem unstable, most of all where that element is among its competing phases.", "Plain r²SCAN's moments in the antiferromagnetic metals that we tested were about right where the measured ones are large, but 1 to 2 μB too high where those are about 2 μB or less. Plain r²SCAN also gives moments, small or large, to many metals that have no magnetic order."], "caution": "Some of these results are doubtful; see the notes after them.", "structure": {"cell": {"a": 2.898, "c": 12.884}, "sites": [["V", "2d", "1/3", "2/3", 0.0862], ["Cr", "2d", "1/3", "2/3", 0.4126], ["Ga", "2d", "1/3", "2/3", 0.7498], ["C", "1a", 0, 0, 0], ["C", "1b", 0, 0, 0.5]], "relaxed_in": "r²SCAN", "starting_structure": "a calculated one from the Open Quantum Materials Database"}, "values": {"magnetic_order": "antiferromagnetic", "kind_of_order_is_decided_in_this_method": true, "net_moment_μB_per_formula_unit": 0.0, "site_moments_μB": {"V": [0.24, -0.24], "Cr": [1.82, -1.82], "C2": [0.12, -0.12]}, "list_of_orders": [{"order": "the ground state's order (spins opposed in 1/3 of the Cr–Cr pairs at 2.76 Å, 2/3 at 4.02 Å and 1/3 at 10.67 Å)", "energy_meV_per_magnetic_atom": -81}, {"order": "spins opposed in 1/3 of the Cr–Cr pairs at 2.76 Å, 2/3 at 4.02 Å and 2/3 at 10.67 Å", "energy_meV_per_magnetic_atom": -81}, {"order": "spins opposed in 2/3 of the Cr–Cr pairs at 2.76 Å, 1/3 at 4.02 Å and 1/3 at 10.67 Å", "energy_meV_per_magnetic_atom": -56}, {"order": "spins opposed in 2/3 of the Cr–Cr pairs at 2.76 Å, 1/3 at 4.02 Å and 2/3 at 10.67 Å", "energy_meV_per_magnetic_atom": -55}, {"order": "spins opposed in all of the Cr–Cr pairs at 2.76 Å, all at 4.02 Å and all at 10.67 Å", "energy_meV_per_magnetic_atom": -37}, {"order": "parallel spins", "energy_meV_per_magnetic_atom": 0}]}, "ground_state": {"method": "r²SCAN", "program": "dft", "energy_above_hull_meV_per_atom": 32}, "notes_on_the_results": {"notes": ["By their coarse meshes of k-points, the list's energies can be several meV off.", "Spins are opposed in 1/3 of the Cr–Cr pairs at 2.81 Å and in 2/3 at 2.90 Å. The spins form (110) layers 1.4 Å apart, two up and two down.", "This is the lowest state found from 18 collinear starts. The list's distances and energies, per Cr, are from rougher runs with fewer k-points, on the structure relaxed from parallel spins. With the two compared states relaxed and with the full k-points, this state lies 104 meV per Cr below parallel spins. The list leaves out further states, from −53 up.", "In its magnetic order, a distortion strains the crystal by up to 0.4% and shifts atoms by up to 0.05 Å, which is averaged out in the structure that is given."]}}